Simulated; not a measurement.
{"formula": "As2Se3", "space_group": "C2/m", "property": "a dopant's or impurity's charge states, levels and formation energy", "of": {"defect": "interstitial Co"}, "series": ["Guests between the atoms in As2Se3 (C2/m)", "Co between the atoms in different crystals"], "results": {"r²SCAN+rVV10": {"method": {"name": "r²SCAN+rVV10 supercell at one k-point, searched from several starting structures in PBEsol, with more supplied afterwards, corrected for its size, and set against HSE06's band edges, with the energies of the states that are stable or nearly so from a larger supercell of 100 atoms at four k-points", "program": "VASP 6.6.1 for the supercells and the alignment of the band edges, and our DFT code for the host's permittivities, gap in HSE06 and competing phases, with our own scripts for the search, the relaxations and the size correction", "known_error": "As it's run here, against 10 measured levels of interstitials (all in Si or Ge), this method was 0.08 eV off on average, or 7% of the gap (18% at worst), where guessing mid-gap is 27% off. Any that it didn't find in the gap (2) count as at its edge. That passed our mark. For impurities of all sorts it missed our pass mark in Ge, since it lacked over a fifth of the levels and it often mistook the change from one guest to another: 29 levels were 24% of the gap off on average, and mostly too high. The tests of the method as it's run here weren't blind: the calculation, and our rules for which values count, were refined after results on those cases had been seen, though nothing was fitted to them. Formation energies were checked only for 8 interstitial 3d metals in Si, and were 0.43 eV (16%) from measured ones on average, and mostly too low.", "formation_energies": "They are VASP's, all lowered by 0.03 eV, which is our DFT code's difference from it on single points at a charge of +1, each with its own elements. That is because VASP's PAW files here are lighter."}, "values": {"host_band_gap_in_HSE06_eV": 1.06, "stable_charges": [3, 2, 1, -1, -3], "further_charges_may_be_stable": true, "transition_levels": [{"charges": "+3/+2", "above_valence_band_eV": 0.05, "below_conduction_band_eV": 1.01}, {"charges": "+2/+1", "above_valence_band_eV": 0.08, "below_conduction_band_eV": 0.98}, {"charges": "+1/-1", "above_valence_band_eV": 0.67, "below_conduction_band_eV": 0.39}, {"charges": "-1/-3", "above_valence_band_eV": 0.95, "below_conduction_band_eV": 0.11}], "formation_energy_with_fermi_level_at_valence_band_top_eV": {"+3": -0.18, "+2": -0.13, "+1": -0.05, "0": 0.76, "-1": 1.29, "-2": 2.5, "-3": 3.18}, "formation_energy_with_fermi_level_in_mid_gap_eV": 0.48, "growth_for_these_energies": {"chemical_potentials_from_elements_at_0_K_eV": {"Co": 0.0}}, "unpaired_electrons": {"+3": 0, "+2": null, "+1": 2, "-1": 0, "-3": 0}, "capture_of_a_carrier": {"check_of_the_relaxation_energy": {"method": "r²SCAN+rVV10 in VASP, on its own structures, corrected for each cell's size", "in_the_first_supercell_at_one_k_point_eV": 1.15, "in_100_atoms_with_four_k_points_eV": 0.84, "note": "If the defect's level is nearly degenerate, those four can hide a real Jahn–Teller distortion, and that cell's value may itself be too low."}, "doubt": "In r²SCAN+rVV10 a larger supercell with four k-points makes the relaxation energy 27% lower. If the defect's level is nearly degenerate, those four can hide a real Jahn–Teller distortion, and that cell's value may itself be too low. Neither cell's value is known to be right. This capture's own is the first cell's, so it and the distance, Huang–Rhys factor, barrier and emission that go with it can't be trusted. The zero-phonon line doesn't depend on it.", "charge_before": 0, "captures": "electron", "zero_phonon_line_eV": 0.54, "relaxation_energy_eV": 1.15, "mean_phonon_energy_meV": null, "huang_rhys_factor": null, "classical_barrier_to_nonradiative_capture_eV": null, "emission_peak_if_radiative_eV": null, "emission_width_at_300_K_eV": null}}, "bader_charges": {"method": "Bader's partition of r²SCAN+rVV10's density in our DFT code, on VASP's structures and spins, in units of e. They are usually much smaller than formal charges.", "by_the_cell's_charge": {"+3": {"guest": 0.56, "nearest_neighbours": [{"element": "As", "count": 1, "mean_charge": 0.48, "in_the_perfect_crystal": 0.54}, {"element": "Se", "count": 5, "mean_charge": -0.34, "in_the_perfect_crystal": -0.4}]}, "+2": {"guest": 0.57, "nearest_neighbours": [{"element": "As", "count": 1, "mean_charge": 0.45, "in_the_perfect_crystal": 0.54}, {"element": "Se", "count": 5, "mean_charge": -0.4, "in_the_perfect_crystal": -0.4}]}, "+1": {"guest": 0.57, "nearest_neighbours": [{"element": "As", "count": 1, "mean_charge": 0.42, "in_the_perfect_crystal": 0.54}, {"element": "Se", "count": 5, "in_the_perfect_crystal": -0.4}]}, "−1": {"guest": 0.52, "nearest_neighbours": [{"element": "As", "count": 1, "mean_charge": 0.17, "in_the_perfect_crystal": 0.66}, {"element": "Se", "count": 5, "mean_charge": -0.42, "in_the_perfect_crystal": -0.41}]}, "−3": {"guest": 0.26, "nearest_neighbours": [{"element": "As", "count": 3, "mean_charge": 0.26, "in_the_perfect_crystal": 0.54}, {"element": "Se", "count": 3, "mean_charge": -0.45, "in_the_perfect_crystal": -0.42}]}}}, "second_code": {"method": "Our DFT code repeated the stable states in r²SCAN+rVV10 as single points on VASP's structures and spins, with its own PAW files and its own energies of the elements. It then searched each for a lower electronic state, with the spin free and the atoms held. The structures, the band edges, any change in a larger supercell and any hydrogen-like estimate are taken from the first calculation, so those aren't checked.", "levels_above_valence_band": {"(+3/+2)": {"VASP_eV": 0.05, "dft_eV": 0.03, "difference_as_percent_of_the_gap": -1.9}, "(+2/+1)": {"VASP_eV": 0.08, "dft_eV": 0.08, "difference_as_percent_of_the_gap": 0.0}, "(+1/−1)": {"VASP_eV": 0.67, "dft_eV": 0.67, "difference_as_percent_of_the_gap": 0.4}, "(−1/−3)": {"VASP_eV": 0.95, "dft_eV": 0.96, "difference_as_percent_of_the_gap": 1.4}}, "formation_energy_from_the_elements_in_mid_gap": {"VASP_eV": 0.51, "dft_eV": 0.48, "difference_as_percent": -5.3}, "search_by_charge": {"+3": "It found no state more than 0.05 eV lower.", "+2": "It found no state more than 0.05 eV lower.", "+1": "It found no state more than 0.05 eV lower.", "−1": "It found no state more than 0.05 eV lower.", "−3": "It found no state more than 0.05 eV lower."}}, "g0w0": {"method": "Our DFT code ran G₀W₀ from r²SCAN, without spin–orbit coupling, on the host's own cell, with a k-mesh of 7×4×3, and on the defect's closed shells, with the supercell's 50 sites and one k-point. A closed shell's quasiparticle gives the level with the atoms held, and our own code corrects that for the cell's size, taking its charge as a point. VASP's energy of the relaxation that follows is added where an electron leaves, and subtracted where one arrives. A level that takes several electrons at once is the mean of its steps. These levels weren't converged in the cell's size or checked against measurements, and a d or f level can depend strongly on the functional from which G₀W₀ starts.", "host's_gap_eV": 1.04, "levels": {"(+3/+2)": {"r²SCAN+rVV10's_level_as_percent_of_HSE06's_gap": 4, "G₀W₀'s_level_above_its_valence_band_eV": 0.29, "as_percent_of_its_gap": 28, "steps": [{"from_charge": 3, "to_charge": 2, "G₀W₀'s_level_with_the_atoms_held_eV": 0.57, "r²SCAN+rVV10's_relaxation_energy_eV": 0.17, "change_in_a_larger_supercell_eV": -0.11}]}}}}, "HSE06": {"method": {"name": "HSE06 supercell at one k-point, with the atoms relaxed from where r²SCAN+rVV10 left them after a search in PBEsol, and also from where the other hybrid did, and from the structures that were supplied afterwards, and corrected for its size, with r²SCAN+rVV10's changes of energy in a larger supercell of 100 atoms at four k-points", "program": "Our DFT code, after the semilocal runs in VASP 6.6.1, with our own scripts for the search, the relaxations and the size correction", "known_error": "As it's run here, against 9 measured levels of interstitials (all in Si or Ge), this method was 0.13 eV off on average, or 12% of the gap (28% at worst), where guessing mid-gap is 26% off. Any that it didn't find in the gap (2) count as at its edge. That missed our pass mark, since it lacked over a fifth of the levels. It gave no value for 1 more. For impurities of all sorts it missed our pass mark in Ge, since it lacked over a fifth of the levels and it often mistook the change from one guest to another: 30 levels were 24% of the gap off on average, and mostly too high. The tests of the method as it's run here weren't blind: the calculation, and our rules for which values count, were refined after results on those cases had been seen, though nothing was fitted to them."}, "values": {"host_band_gap_eV": 1.02, "stable_charges": [2, 1, -1], "further_charges_may_be_stable": true, "transition_levels": [{"charges": "+2/+1", "above_valence_band_eV": 0.43, "below_conduction_band_eV": 0.59}, {"charges": "+1/-1", "above_valence_band_eV": 0.9, "below_conduction_band_eV": 0.12}], "capture_of_a_carrier": {"charge_before": 2, "captures": "electron", "zero_phonon_line_eV": 0.59, "mean_phonon_energy_meV": null, "huang_rhys_factor": null, "classical_barrier_to_nonradiative_capture_eV": null}}}, "DD-RSH-CAM": {"method": {"name": "DD-RSH-CAM supercell at one k-point, with the atoms relaxed from where r²SCAN+rVV10 left them after a search in PBEsol, and also from where the other hybrid did, and from the structures that were supplied afterwards, and corrected for its size, with r²SCAN+rVV10's changes of energy in a larger supercell of 100 atoms at four k-points", "program": "Our DFT code, after the semilocal runs in VASP 6.6.1, with our own scripts for the search, the relaxations and the size correction", "known_error": "As it's run here, against 9 measured levels of interstitials (all in Si or Ge), this method was 0.23 eV off on average, or 20% of the gap (54% at worst), and mostly too high, where guessing mid-gap is 26% off. Any that it didn't find in the gap (2) count as at its edge. That missed our pass mark, since it lacked over a fifth of the levels. It gave no value for 1 more. For impurities of all sorts it missed our pass mark in Ge, since it lacked over a fifth of the levels and it often mistook the change from one guest to another: 30 levels were 23% of the gap off on average, and mostly too high. The tests of the method as it's run here weren't blind: the calculation, and our rules for which values count, were refined after results on those cases had been seen, though nothing was fitted to them."}, "values": {"host_band_gap_eV": 0.94, "stable_charges": [2, 0, -1], "further_charges_may_be_stable": true, "transition_levels": [{"charges": "+2/0", "above_valence_band_eV": 0.64, "below_conduction_band_eV": 0.3}, {"charges": "0/-1", "above_valence_band_eV": 0.77, "below_conduction_band_eV": 0.16}]}}}, "formation_energy_from_the_elements_in_mid_gap": {"about": "The guest comes from its element at 0 K, and any atom that it replaces returns to its own, so no compound limits their chemical potentials. The Fermi level is in the middle of HSE06's gap, and each method has its own lowest charge there. The elements have r²SCAN's structures and magnetic orders in each method, but for weak moments and moves worth under 0.05 eV, and any change that r²SCAN found in a larger supercell is added in each. Unless it's noted otherwise, the r²SCAN and rev-vdW-DF2 values are VASP's, shifted by our DFT code's difference from it on single points in r²SCAN. The HSE06 value comes from the same code and supercells as its levels, with no dispersion forces. The rev-vdW-DF2 value comes from single points in VASP on r²SCAN's structures and spins, at each charge within 0.5 eV of the lowest in r²SCAN. HSE06's and rev-vdW-DF2's formation energies haven't been checked against measurements. HSE06's value rests on elemental Co, and a hybrid is poorly suited to a magnetic metal.", "r²SCAN+rVV10": {"program": "VASP, shifted towards our DFT code", "charge": 1, "energy_eV": 0.48}, "HSE06": {"program": "our DFT code", "charge": 1, "by_charge_with_fermi_level_at_valence_band_top_eV": {"+2": -1.16, "+1": -0.72, "−1": 1.07}}, "rev-vdW-DF2": {"program": "VASP, shifted towards our DFT code", "charge": 1, "energy_eV": 0.77}}, "explaining_quantities": {"about": "These are for the first supercell, and the charges that came out stable, except those whose energy is only an estimate. Each functional relaxes from the last one's structure, and stops once it's predicted to gain under 8 meV more (16 in r²SCAN, after its first step), so distances may be a few hundredths of an Å off its own minimum, or still the last one's. One k-point can split bonds that should be equal, by as much as 6% for a soft centre in a narrow gap, and so a splitting of that size doesn't show a real distortion. A guest's move off its site may be false too. Orbitals are Kohn–Sham ones at the supercell's one k-point, which misses the band edges, and count from that functional's own valence-band top with no correction for the cell's charge, so they aren't transition levels. The nearest atoms needn't all be bonded.", "host_band_edges_on_r²SCAN+rVV10's_structure_with_the_mean_potentials_aligned": {"r²SCAN+rVV10": {"valence_band_top_eV": 0.0, "conduction_band_bottom_eV": 0.74}, "HSE06": {"conduction_band_bottom_eV": 0.91}}, "host_static_permittivity_in_r²SCAN_principal_values": [13.2, 77.5, 100.7], "r²SCAN+rVV10": {"moments_and_shares": "within VASP's atomic spheres", "by_charge": {"+3": {"nearest_atoms_Å": {"As": [2.31], "Se": [2.37, 2.37, 2.46, 2.54, 2.54]}, "largest_move_of_a_host_atom_Å": 0.33, "the_cell's_moment_μB": 0, "highest_filled_orbital": {"eV": -0.25, "percent_on_the_guest": 3}, "lowest_empty_orbital": {"eV": 0.48, "percent_on_the_guest": 52}}, "+2": {"is_settled": false, "nearest_atoms_Å": {"As": [2.31], "Se": [2.45, 2.47, 2.48, 2.61, 2.62]}, "largest_move_of_a_host_atom_Å": 0.32, "the_cell's_moment_μB": 1, "moment_on_the_guest_μB": 1.17, "highest_filled_orbital": {"eV": -0.05, "percent_on_the_guest": 21}, "lowest_empty_orbital": {"eV": 0.37, "percent_on_the_guest": 36}}, "+1": {"nearest_atoms_Å": {"As": [2.35], "Se": [2.52, 2.53, 2.62, 2.63, 2.69]}, "largest_move_of_a_host_atom_Å": 0.14, "the_cell's_moment_μB": 2, "moment_on_the_guest_μB": 1.74, "highest_filled_orbital": {"eV": 0.01, "percent_on_the_guest": 21}, "lowest_empty_orbital": {"eV": 0.94, "percent_on_the_guest": 5}}, "-1": {"nearest_atoms_Å": {"As": [2.29], "Se": [2.38, 2.43, 2.45, 2.45, 2.48]}, "largest_move_of_a_host_atom_Å": 2.31, "the_cell's_moment_μB": 0, "highest_filled_orbital": {"eV": -0.02, "percent_on_the_guest": 13}, "lowest_empty_orbital": {"eV": 1.16, "percent_on_the_guest": 10}}, "-3": {"nearest_atoms_Å": {"As": [2.27, 2.36, 2.39], "Se": [2.31, 2.33, 2.44]}, "largest_move_of_a_host_atom_Å": 1.07, "the_cell's_moment_μB": 0, "highest_filled_orbital": {"eV": 0.11, "percent_on_the_guest": 15}, "lowest_empty_orbital": {"eV": 1.19, "percent_on_the_guest": 4}}}}, "HSE06": {"moments_and_shares": "Hirshfeld's and Voronoi's, in our DFT code", "by_charge": {"+2": {"nearest_atoms_Å": {"Se": [2.48, 2.53, 2.54, 2.66, 2.77], "As": [2.51, 3.09]}, "largest_move_of_a_host_atom_Å": 0.59, "the_cell's_moment_μB": 3, "moment_on_the_guest_μB": 2.49, "highest_filled_orbital": {"eV": -0.19, "percent_on_the_guest": 2}, "lowest_empty_orbital": {"eV": 1.33, "percent_on_the_guest": 4}}, "+1": {"nearest_atoms_Å": {"As": [2.39], "Se": [2.54, 2.54, 2.67, 2.68, 2.73]}, "largest_move_of_a_host_atom_Å": 0.14, "the_cell's_moment_μB": 2, "moment_on_the_guest_μB": 1.82, "highest_filled_orbital": {"eV": -0.09, "percent_on_the_guest": 6}, "lowest_empty_orbital": {"eV": 1.31, "percent_on_the_guest": 2}}, "-1": {"nearest_atoms_Å": {"As": [2.31], "Se": [2.41, 2.44, 2.44, 2.45, 2.48]}, "largest_move_of_a_host_atom_Å": 2.34, "the_cell's_moment_μB": 0, "highest_filled_orbital": {"eV": -0.09, "percent_on_the_guest": 2}, "lowest_empty_orbital": {"eV": 1.5, "percent_on_the_guest": 2}}}}, "DD-RSH-CAM": {"moments_and_shares": "Hirshfeld's and Voronoi's, in our DFT code", "by_charge": {"+2": {"nearest_atoms_Å": {"Se": [2.56, 2.56, 2.59, 2.71, 2.72], "As": [2.6, 3.13]}, "largest_move_of_a_host_atom_Å": 0.25, "the_cell's_moment_μB": 3, "moment_on_the_guest_μB": 2.74, "highest_filled_orbital": {"percent_on_the_guest": 1}, "lowest_empty_orbital": {"eV": 1.26, "percent_on_the_guest": 1}}, "0": {"nearest_atoms_Å": {"Se": [2.48, 2.49, 2.55], "As": [2.48, 2.92]}, "largest_move_of_a_host_atom_Å": 1.21, "the_cell's_moment_μB": 3, "moment_on_the_guest_μB": 2.75, "highest_filled_orbital": {"eV": 0.02, "percent_on_the_guest": 3}, "lowest_empty_orbital": {"eV": 1.41, "percent_on_the_guest": 2}}, "-1": {"nearest_atoms_Å": {"Se": [2.55, 2.6, 2.63, 2.69, 2.69], "As": [2.57]}, "largest_move_of_a_host_atom_Å": 2.48, "the_cell's_moment_μB": 2, "moment_on_the_guest_μB": 2.66, "highest_filled_orbital": {"eV": -0.09, "percent_on_the_guest": 1}, "lowest_empty_orbital": {"eV": 0.71, "percent_on_the_guest": 5}}}}}, "structure": {"host": {"relaxed_in": "r²SCAN+rVV10", "relaxed_by": "our DFT code", "cell": {"a": 13.681, "b": 3.733, "c": 9.505, "beta": 94.74}, "sites": [["As", "4i", 0.1153, 0, 0.4327], ["As", "4i", 0.2954, 0, 0.8623], ["Se", "4i", 0.131, 0, 0.966], ["Se", "4i", 0.2728, 0, 0.3345], ["Se", "4i", 0.4666, 0, 0.7111]], "starting_structure": "a measured one from the Crystallography Open Database"}, "defect_in_r²SCAN+rVV10": {"supercell_vectors_Å": [[-0.808, 0.0, 9.471], [6.841, -9.333, 0.016], [6.841, 9.333, 0.016]], "the_16_nearest_atoms_from_the_guest_by_charge_Å": {"+3": [["As", -0.2, 0.0, 2.3], ["Se", -1.48, 1.85, 0.02], ["Se", -1.47, -1.86, 0.03], ["Se", -0.15, 0.0, -2.45], ["Se", 1.91, 1.63, -0.33], ["Se", 1.92, -1.63, -0.34], ["As", -2.57, 0.01, -1.97], ["As", 3.14, 0.0, 1.1], ["Se", -2.58, 0.0, 2.93], ["Se", 0.78, -1.83, 3.58], ["Se", 0.78, 1.83, 3.58], ["As", -3.65, -1.7, 1.17], ["As", -3.65, 1.71, 1.16], ["As", -0.25, -3.73, 2.31], ["As", -0.25, 3.74, 2.31], ["Se", -0.08, -3.75, -2.78]], "+2, not settled": [["As", -0.24, 0.0, 2.29], ["Se", -0.13, 0.0, -2.45], ["Se", -1.57, -1.9, 0.07], ["Se", -1.58, 1.9, 0.06], ["Se", 1.96, 1.69, -0.35], ["Se", 1.96, -1.71, -0.35], ["As", -2.53, 0.0, -1.89], ["As", 3.11, 0.0, 1.07], ["Se", -2.58, 0.0, 2.95], ["Se", 0.77, 1.82, 3.59], ["Se", 0.77, -1.83, 3.59], ["As", -3.74, -1.74, 1.14], ["As", -3.76, 1.76, 1.13], ["As", -0.25, 3.73, 2.32], ["As", -0.25, -3.73, 2.33], ["Se", -0.08, 3.74, -2.76]], "+1": [["As", -0.23, 0.01, 2.34], ["Se", -1.64, -1.92, 0.02], ["Se", -1.64, 1.92, 0.02], ["Se", 1.92, -1.73, -0.42], ["Se", 1.92, 1.74, -0.42], ["Se", -0.13, 0.0, -2.69], ["As", -2.51, 0.01, -1.95], ["As", 3.04, 0.0, 0.98], ["Se", -2.51, 0.01, 3.04], ["Se", 0.72, -1.88, 3.66], ["Se", 0.72, 1.89, 3.66], ["As", -3.85, -1.81, 1.0], ["As", -3.85, 1.82, 1.0], ["As", -0.27, -3.73, 2.29], ["As", -0.27, 3.74, 2.29], ["Se", -0.13, -3.74, -2.82]], "-1": [["As", -2.15, 0.59, 0.54], ["Se", 0.48, -1.7, 1.6], ["Se", 0.66, 1.68, 1.64], ["Se", -0.66, 1.68, -1.65], ["Se", -0.81, -1.74, -1.53], ["Se", 2.26, -0.1, -1.02], ["As", 1.44, -1.86, -2.64], ["As", 1.61, 1.74, -2.63], ["As", -1.6, 1.97, 2.5], ["As", 0.07, 3.69, -0.13], ["As", 0.0, -3.74, -0.07], ["Se", -3.27, -1.06, 1.74], ["As", -1.55, -2.33, 2.84], ["Se", 2.37, 3.68, -1.05], ["Se", 2.3, -3.78, -1.03], ["As", 2.15, -0.11, 4.02]], "-3": [["As", -2.06, -0.56, -0.77], ["Se", 1.28, -0.49, -1.86], ["Se", 0.01, 1.28, 1.94], ["As", 2.02, 1.08, 0.57], ["As", -0.85, 2.16, -0.58], ["Se", 0.27, -2.14, 1.15], ["Se", -2.26, 1.21, -2.42], ["As", 2.62, -2.4, 0.56], ["As", 1.08, -0.57, 3.48], ["Se", 1.11, 3.09, -1.71], ["As", 0.5, 1.27, -3.49], ["Se", 3.43, -0.47, 1.86], ["Se", -2.09, -2.57, -2.15], ["As", 0.38, -2.34, -3.38], ["Se", -3.49, 1.3, 1.8], ["As", -0.94, -4.23, -0.59]]}}}, "notes": {"on all the methods": ["Charges from +3 to −3 were calculated, in a supercell of 50 atoms whose images lie 9.5 Å apart. There, at one mean-value k-point, away from Γ, VASP relaxed 120 defect structures with PBEsol, and then, with r²SCAN+rVV10, the best at each charge that the defect held. A relaxation stops, often at its first step in the second functional, once it is predicted to gain under 4 meV more in the first or 8 meV in the second (16 after its first step), and that gain is counted. One that runs out of steps may have up to 50 meV left. The size correction (after Kumagai and Oba) uses a static permittivity of 13 to 101 by axis. Of the structures in PBEsol, 60 began from random places, at charges of +3, +2, +1, 0 and −1. Where PBEsol left other forms near the best there, the lowest few were relaxed in r²SCAN+rVV10 too. Last, six in PBEsol began from the best structure of a nearby charge. That stage, with its finds carried to nearby charges, lowered the first supercell's own state by 0.24 eV at −1. Since the first supercell's size can decide between close structures, one more of them, at a charge of +3, was relaxed in r²SCAN+rVV10 in a larger one too. No clearly lower state came of that. After all that, three more structures were supplied, since other runs of ours suggested a lower state or a further stable charge. At −1, −2 and −3 there were three that we had reached by relaxations, at this charge or others, from a starting structure with the guest in a host atom's place and that atom beside it. Each was relaxed in r²SCAN+rVV10 in the first supercell and, if it was sound there, in the larger one, which decides. That lowered r²SCAN+rVV10's own state by 0.52 eV at −1. At −2 and −3 it gave the only state that the defect holds by itself in r²SCAN+rVV10. This study's search in PBEsol hadn't reached −2 and −3. Each form that we had reached so was also tried in PBEsol at any nearby charge where it seemed promising, and only the best were supplied.", "But for what was supplied, only its likeliest places and some random ones were calculated, so a lower one may have been missed.", "A guest that takes a host atom's site, and leaves that atom between the others, can count as this defect too, but the search often misses such forms. The values aren't compared with those of the two as separate defects, which may cost less.", "At a charge of −1 it has in effect taken one As's site in the first supercell, so the atom without a site is the host's.", "Only the nearest neighbours are listed, so longer bonds may be left out.", "Every value leaves out spin–orbit coupling, which in r²SCAN+rVV10 hardly changes the host's gap.", "The host was relaxed with its symmetry kept. On a coarser k-mesh that both codes took, VASP's gap with the supercell's PAW files differs from our DFT code's in HSE06 by −0.013 eV (−1.2%), and in DD-RSH-CAM by +0.009 eV (+0.9%).", "DD-RSH-CAM's share of exact exchange comes from the electronic permittivity in r²SCAN, and wasn't made self-consistent. Fitted to the screening in the random-phase approximation on r²SCAN's bands, its inverse range is 1.22 Å⁻¹.", "The search can still miss a lower structure. In 91 settled defects of a random sample, twelve further random starting structures at each charge that they held lowered the least energy at some Fermi level by over 0.1 eV in 11, in r²SCAN's first supercell. The median of those falls was 0.4 eV (17% of the gap), and the largest 1.9 eV. Counting unstable charges too, 27 of 424 states fell by over 0.1 eV. This record's values include no such further random structures.", "At a charge of −1, the stage with random starts replaced the search's earlier state, for a gain of under 0.5 eV. That earlier state didn't go on to any larger supercell or hybrid, where it could be the lower. ", "To scale any error here, 0.1 eV is 9.4% of this crystal's gap in HSE06. The tests and other runs of ours that the methods' notes cite mostly used earlier builds of the programs."], "on r²SCAN+rVV10": ["At a charge of +2, HSE06's search found another spin lower, by up to 0.34 eV. That may not have been run or counted in r²SCAN, so its energy there may be too high, and a level wrong or missing.", "Aligned by the mean electrostatic potential, HSE06's valence-band top lies 0.15 eV below r²SCAN+rVV10's, and its conduction-band bottom 0.17 eV above r²SCAN+rVV10's, whose gap is 0.74 eV with the supercell's settings. Unless it is said below, a deep level stays put while those edges move, so its depth changes by that edge's shift.", "With r²SCAN+rVV10, VASP also relaxed the states that are stable or nearly so in a larger supercell, of 100 atoms whose images lie 13.7 Å apart, and corrected them likewise. That changed their energies by +0.32 eV at +3, +0.21 eV at +2, +0.01 eV at +1, +0.04 eV at 0, +0.30 eV at −1, +0.23 eV at −2 and +0.40 eV at −3. In that cell they and the perfect crystal were last relaxed with four k-points in place of one, which by itself changed their energies by up to 0.05 eV. The results include those changes, while the structures and the relaxation that follows a capture are the first cell's. Any other charge takes the change of the nearest one that was repeated. Counting from the valence-band top, the first cell alone gave (+3/+2) at 0.15 eV; (+2/+1) at 0.28 eV; (+1/−1) at 0.52 eV; (−1/−3) at 0.90 eV. A still larger cell might move (+3/+2), (+2/+1) and (+1/−1) by up to as much again, either way.", "The level (+1/−1) takes more than one electron at once (negative U), and there the charge 0 lies 0.15 eV higher. The level (−1/−3) takes more than one electron at once (negative U), and there the charge −2 lies 0.27 eV higher.", "At a charge of +3, it has 1 As at 2.31 Å and 5 Se at 2.37 to 2.54 Å. At a charge of +2, with one unpaired electron and 82% of the atoms' spin on one Co, it has 1 As at 2.31 Å and 5 Se at 2.45 to 2.62 Å. At a charge of +1, with two unpaired electrons and 89% of the atoms' spin on one Co, it has 1 As at 2.35 Å and 5 Se at 2.52 to 2.69 Å. At a charge of −1, it has 1 As at 2.29 Å and 5 Se at 2.38 to 2.48 Å, and one As atom has moved 2.3 Å away from it. At a charge of −3, it has 3 As at 2.27 to 2.39 Å and 3 Se at 2.31 to 2.44 Å, and 2 As atoms have moved 1.0 to 1.1 Å off their sites.", "At a charge of 0 the defect can capture an electron from the conduction-band bottom, which frees 0.54 eV. The atoms then rearrange, by 38.3 amu^½ Å in mass-weighted distance, and give 1.15 eV to phonons. Of that relaxation, 0.07 eV is the correction for the cell's size, mostly for the ions' polarisation beyond it. The motion and its forces are only those within the cell. An atom moves by 1.5 Å or more, even to the nearest copy of the final structure. Any error in HSE06's gap passes into these energies. So this capture's relaxation may include a step from one well to another, which one pair of parabolas doesn't describe, and no phonon energy, Huang–Rhys factor, barrier or width is given. This capture is at the level (0/−1), 0.52 eV above the valence-band top and 0.54 eV below the conduction-band bottom. That isn't among the levels above, since the state at a charge of 0 misses being stable by 0.15 eV where it comes nearest. In that state, with one unpaired electron and 80% of the atoms' spin on one Co, it has 2 As at 2.22 to 2.38 Å and 3 Se at 2.33 to 2.47 Å. This isn't the light of a transition within Co's own d or f shells, which wasn't calculated. In our tests of an earlier version of this method in GaN, emission peaks were 0.15 to 0.9 eV too low, or 4 to 26% of its gap. In r²SCAN+rVV10 a larger supercell with four k-points makes the relaxation energy 27% lower. If the defect's level is nearly degenerate, those four can hide a real Jahn–Teller distortion, and that cell's value may itself be too low. Neither cell's value is known to be right. This capture's own is the first cell's, so it and the distance, Huang–Rhys factor, barrier and emission that go with it can't be trusted. The zero-phonon line doesn't depend on it. The guest has a host atom's site at a charge of −1 but not at 0, so the zero-phonon line and any relaxation energy include that rearrangement, which a capture may not bring about.", "Where Co has a partly filled d or f shell, its levels are less sure, since r²SCAN misplaces such a shell. The spin isn't settled, since in the first supercell, with three unpaired electrons the charge of +2 lies only about 0.03 eV higher than with one. That near the valence-band top, and at so high a charge, (+3/+2) and (+2/+1) may not lie in the gap at all, given the error of the correction for the cell's size. That near the conduction-band bottom, and at so high a charge, (−1/−3) may not lie in the gap at all, given the error of the correction for the cell's size. The study stops at a charge of −3, though the defect may have room for more electrons. So a level may be missing, and the formation energy too high where the Fermi level is high.", "The level (+3/+2) lies inside r²SCAN's own valence band, and would leave the gap if it moved with that edge to HSE06's. The level (+2/+1) lies inside r²SCAN's own valence band, and would leave the gap if it moved with that edge to HSE06's. The level (−1/−3) lies inside r²SCAN's own conduction band, and would leave the gap if it moved with that edge to HSE06's. The charge +2 is stable by only 0.02 eV, which is within this method's error, so it may not be stable at all.", "The formation energies count from the elements at 0 K, and not from a real growth, since a compound that limits that is held out so that predictions can be checked on it. So they don't tell how readily the defect forms, and may be below zero."], "on HSE06": ["Our DFT code then relaxed the perfect cell and 14 of the defect's structures in HSE06, on the same lattice but without dispersion forces. The perfect cell's atoms moved by up to 0.03 Å, which gained 0.09 eV, and the defect's structures were given the same moves beforehand. The valence-band top and the gap of 1.02 eV are HSE06's by our DFT code for the crystal's own cell, whose atoms were relaxed likewise, but on a k-mesh and with its symmetry kept. That narrowed the gap by 0.04 eV.", "At each structure's end our DFT code searched for a lower electronic state, with the net spin free. The atoms were held in that search, so it can miss a state that is lower only once they have moved. At a charge of +2 the state that counts is that search's, with three unpaired electrons, and lies 0.34 eV below the state with one unpaired electron from which the search began, which is part of its gain on relaxing.", "At a charge of +2 the defect was also relaxed from the structure and spin that it has in DD-RSH-CAM, which gave no clearly lower state that it holds tightly. At a charge of 0 the defect was also relaxed from the structure and spin that it has in DD-RSH-CAM, which gave the state that counts, whose gain on relaxing is from there. At a charge of −1 the defect was also relaxed from the structure and spin that it has in DD-RSH-CAM, which gave no clearly lower state that it holds tightly. Last, this hybrid relaxed the defect straight from each supplied structure. At −1, −2 and −3 that gave the state that counts, whose gain on relaxing is from there.", "With r²SCAN+rVV10, VASP also relaxed the states that are stable or nearly so in a larger supercell, of 100 atoms whose images lie 13.7 Å apart, and corrected them likewise. That changed their energies by +0.32 eV at +3, +0.21 eV at +2, +0.01 eV at +1, +0.04 eV at 0, +0.30 eV at −1, +0.23 eV at −2 and +0.40 eV at −3. In that cell they and the perfect crystal were last relaxed with four k-points in place of one, which by itself changed their energies by up to 0.05 eV. HSE06 wasn't run in that cell, and its energies at those charges are given the same changes. A still larger cell might move a level by up to as much again, either way. Any other charge takes the change of the nearest one that was repeated.", "As the Fermi level rises through the gap, the defect's charge goes from +2 to +1, then −1. (+2/+1) lies 0.43 eV above the valence-band top and 0.59 eV below the conduction-band bottom. (+1/−1) lies 0.90 eV above the valence-band top and 0.12 eV below the conduction-band bottom. It takes more than one electron at once, but there the charge 0 lies 0.01 eV higher, so near that a negative U isn't shown.", "Counting from the valence-band top, the study from r²SCAN+rVV10's energies, in HSE06's gap of 1.06 eV on r²SCAN's structure, has (+3/+2) at 0.05 eV; (+2/+1) at 0.08 eV; (+1/−1) at 0.67 eV; (−1/−3) at 0.95 eV.", "At a charge of +2, with three unpaired electrons and 83% of the atoms' spin on one Co, it has 5 Se at 2.48 to 2.77 Å and 1 As at 2.51 Å. At a charge of +1, with two unpaired electrons and 88% of the atoms' spin on one Co, it has 1 As at 2.39 Å and 5 Se at 2.54 to 2.73 Å. At a charge of −1, it has 1 As at 2.31 Å and 5 Se at 2.41 to 2.48 Å, and one As atom has moved 2.3 Å away from it.", "At a charge of −3 it can rearrange, but the best such structure that was found misses being stable by 0.11 eV where it comes nearest: it has 3 As at 2.30 to 2.39 Å and 3 Se at 2.32 to 2.44 Å, and 2 As atoms have moved 1.0 to 1.1 Å off their sites.", "The defect's own relaxation in HSE06 gained 0.14 eV at +3, 0.53 eV at +2, 0.03 eV at +1, 0.06 eV at 0, 0.03 eV at −1, 0.33 eV at −2 and 0.08 eV at −3.", "At a charge of +2 the defect can capture an electron from the conduction-band bottom, which frees 0.59 eV. The atoms then move, by 8.0 amu^½ Å in mass-weighted distance, and give 0.15 eV to phonons, so the emission peaks at 0.44 eV. Of that relaxation, 0.07 eV is the correction for the cell's size, mostly for the ions' polarisation beyond it. The motion and its forces are only those within the cell. They relax too little within the cell for the phonons' energy to be told from noise, but by a classical estimate the band is 0.21 eV wide at half its height at 300 K. As it came, that energy is 29 meV, for a Huang–Rhys factor of 5.2, which is only for information. The two states' parabolas cross 0.31 eV up, which is the classical barrier to capture without light. Any error in HSE06's gap passes into these energies. This isn't the light of a transition within Co's own d or f shells, which wasn't calculated. With so little relaxation the barrier can't be told from noise either. This hybrid's light, as it's calculated here, wasn't checked against measurement. This capture's relaxation rests on one k-point in the first supercell, and has no usable check on more. ", "Where Co has a partly filled d or f shell, its levels are less sure, since its starting structures and spins come mostly from semilocal functionals, and a hybrid too can misplace such a shell.", "The search was cut short on the side of more negative charges, so one that isn't counted may be stable near the conduction band."], "on DD-RSH-CAM": ["Our DFT code then relaxed the perfect cell and 15 of the defect's structures in DD-RSH-CAM, on the same lattice but without dispersion forces. The perfect cell's atoms moved by up to 0.02 Å, which gained 0.05 eV, and the defect's structures were given the same moves beforehand. The valence-band top and the gap of 0.94 eV are DD-RSH-CAM's by our DFT code for the crystal's own cell, whose atoms were relaxed likewise, but on a k-mesh and with its symmetry kept. That narrowed the gap by 0.02 eV. DD-RSH-CAM's share of exact exchange falls from 100% at short range to 6% at long range, which is the inverse of the crystal's electronic permittivity, and is half way between at 0.4 Å.", "At each structure's end our DFT code searched for a lower electronic state, with the net spin free. The atoms were held in that search, so it can miss a state that is lower only once they have moved. At a charge of +3 it found a state 1.78 eV lower, with a net moment of 2.0 μB, which isn't counted, since a carrier is in a band or a wide orbital there, which gains too much by exchange with itself in so small a cell. At a charge of +2 the state that counts is that search's, with three unpaired electrons, and lies 1.37 eV below the state with one unpaired electron from which the search began, which is part of its gain on relaxing. At a charge of +1 the state that counts is that search's, with two unpaired electrons, and lies 0.58 eV below the state with two unpaired electrons from which the search began, which is part of its gain on relaxing. At a charge of 0 the state that counts is that search's, with three unpaired electrons, and lies 1.30 eV below the state with one unpaired electron from which the search began, which is part of its gain on relaxing. At a charge of −1 the state that counts is that search's, with two unpaired electrons, and lies 2.05 eV below the state with no net spin from which the search began, which is part of its gain on relaxing. At a charge of −3 the state that counts is that search's, with two unpaired electrons, and lies 1.74 eV below the state with no net spin from which the search began, which is part of its gain on relaxing.", "At a charge of +2 the defect was also relaxed from the structure and spin that it has in HSE06, which gave no clearly lower state that it holds tightly. At a charge of +1 the defect was also relaxed from the structure and spin that it has in HSE06, which gave no clearly lower state that it holds tightly. At a charge of 0 the defect was also relaxed from the structure and spin that it has in HSE06, which gave no clearly lower state that it holds tightly. At a charge of −1 the defect was also relaxed from the structure and spin that it has in HSE06, which gave no clearly lower state that it holds tightly. Last, this hybrid relaxed the defect straight from each supplied structure. At −1, −2 and −3 that gave the state that counts, whose gain on relaxing is from there.", "With r²SCAN+rVV10, VASP also relaxed the states that are stable or nearly so in a larger supercell, of 100 atoms whose images lie 13.7 Å apart, and corrected them likewise. That changed their energies by +0.32 eV at +3, +0.21 eV at +2, +0.01 eV at +1, +0.04 eV at 0, +0.30 eV at −1, +0.23 eV at −2 and +0.40 eV at −3. In that cell they and the perfect crystal were last relaxed with four k-points in place of one, which by itself changed their energies by up to 0.05 eV. DD-RSH-CAM wasn't run in that cell, and its energies at those charges are given the same changes. A still larger cell might move a level by up to as much again, either way. Any other charge takes the change of the nearest one that was repeated.", "As the Fermi level rises through the gap, the defect's charge goes from +2 to 0, then −1. (+2/0) lies 0.64 eV above the valence-band top and 0.30 eV below the conduction-band bottom. It takes more than one electron at once, but there the charge +1 lies 0.05 eV higher, so near that a negative U isn't shown. (0/−1) lies 0.77 eV above the valence-band top and 0.16 eV below the conduction-band bottom.", "Counting from the valence-band top, the study from r²SCAN+rVV10's energies, in HSE06's gap of 1.1 eV, has (+3/+2) at 0.05 eV; (+2/+1) at 0.08 eV; (+1/−1) at 0.67 eV; (−1/−3) at 0.95 eV. That puts (+3/+2) 1.02 eV, (+2/+1) 0.98 eV, (+1/−1) 0.39 eV and (−1/−3) 0.11 eV below HSE06's conduction-band bottom.", "At a charge of +2, with three unpaired electrons and 91% of the atoms' spin on one Co, it has 5 Se at 2.56 to 2.72 Å and 1 As at 2.60 Å. At a charge of 0, with three unpaired electrons and 92% of the atoms' spin on one Co, it has 2 As at 2.48 to 2.92 Å and 3 Se at 2.48 to 2.55 Å, and one As atom has moved 1.2 Å away from it. At a charge of −1, with two unpaired electrons and 76% of the atoms' spin on one Co, it has 5 Se at 2.55 to 2.69 Å and 1 As at 2.57 Å, and one As atom has moved 2.5 Å away from it.", "The defect's own relaxation in DD-RSH-CAM gained 0.10 eV at +3, 1.66 eV at +2, 0.69 eV at +1, 1.77 eV at 0, 2.14 eV at −1, 1.09 eV at −2 and 1.87 eV at −3.", "The following capture's numbers are only for information, and aren't settled, since one of its two states isn't counted as stable. At a charge of 0 the defect can capture a hole from the valence-band top, which frees 0.59 eV. The atoms then rearrange, by 22.0 amu^½ Å in mass-weighted distance, and give 0.50 eV to phonons, so the emission peaks at 0.09 eV. Of that relaxation, 0.06 eV is the correction for the cell's size, mostly for the ions' polarisation beyond it. The motion and its forces are only those within the cell. An atom moves by 1.5 Å or more, even to the nearest copy of the final structure. Any error in DD-RSH-CAM's gap passes into these energies. So this capture's relaxation may include a step from one well to another, which one pair of parabolas doesn't describe, and no phonon energy, Huang–Rhys factor, barrier or width is given. This capture is at the level (+1/0), 0.59 eV above the valence-band top and 0.34 eV below the conduction-band bottom. That isn't among the levels above, since the state at a charge of +1 misses being stable by 0.05 eV where it comes nearest. In that state, with two unpaired electrons and 77% of the atoms' spin on one Co, it has 5 Se at 2.55 to 2.73 Å and 1 As at 2.67 Å.", "Where Co has a partly filled d or f shell, its levels are less sure, since its starting structures and spins come mostly from semilocal functionals, and a hybrid too can misplace such a shell.", "The search was cut short on the side of more negative charges, so one that isn't counted may be stable near the conduction band."]}, "run_times": ["HSE06 single point, with a search for lower states, in our DFT code, 2 runs (50 to 51 atoms): 362 to 679 s each on 8 vCPUs (Intel Xeon).", "HSE06 relaxation, with a search for lower states, in our DFT code, 13 runs (50 to 51 atoms): 381 to 14,529 s each on 8 vCPUs (AMD EPYC, Intel Xeon).", "HSE06 band edges of the host in our DFT code, 2 runs (10 atoms): 39 to 59 s each on 16 vCPUs (AMD EPYC).", "HSE06 relaxation of the host's own cell in our DFT code (10 atoms): 69 s on 8 vCPUs (AMD EPYC).", "DD-RSH-CAM single point, with a search for lower states, in our DFT code, 2 runs (50 to 51 atoms): 924 to 1,789 s each on 8 vCPUs (Intel Xeon).", "DD-RSH-CAM relaxation, with a search for lower states, in our DFT code, 14 runs (50 to 51 atoms): 427 to 17,804 s each on 8 vCPUs (AMD EPYC, Intel Xeon).", "DD-RSH-CAM band edges of the host in our DFT code, 2 runs (10 atoms): 50 to 63 s each on 16 vCPUs (AMD EPYC).", "DD-RSH-CAM relaxation of the host's own cell in our DFT code (10 atoms): 66 s on 8 vCPUs (AMD EPYC).", "HSE06 relaxation, with a search for lower states, in our DFT code, 3 runs (51 atoms): 23 to 43 s each on one H100.", "DD-RSH-CAM relaxation, with a search for lower states, in our DFT code, 3 runs (51 atoms): 80 to 102 s each on one H100.", "HSE06 single point of a reference in our DFT code (2 atoms): 239 s on 8 vCPUs (AMD EPYC).", "r²SCAN+rVV10 single point, with a search for lower states, in our DFT code, 6 runs (50 to 51 atoms): 138 to 312 s each on 8 vCPUs (AMD EPYC, AMD EPYC 9755, Intel Xeon).", "r²SCAN+rVV10 single point of a reference in our DFT code (2 atoms): 22 s on 8 vCPUs (AMD EPYC).", "G₀W₀ of the host in our DFT code (10 atoms): 97 s on 16 vCPUs (AMD EPYC).", "G₀W₀ of a doped supercell in our DFT code (51 atoms): 70 s on 16 vCPUs (AMD EPYC)."]}